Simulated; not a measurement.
{"defect": "interstitial O", "place": "0.0 Å into the monolayer MoS₂ from interface 2, monolayer MoS₂ over amorphous HfO₂", "stack": "amorphous HfO₂ on monolayer MoS₂", "series": ["interstitial O in a stack of amorphous HfO₂ on monolayer MoS₂, by its depth at interface 2, monolayer MoS₂ over amorphous HfO₂"], "model": "The clean cell has 198 atoms and is 12.7 × 11.0 Å in the plane. It repeats 6 Å of monolayer MoS₂ and 13 Å of amorphous HfO₂, with no vacuum. The periodic stack alternates unstrained monolayer MoS₂ with amorphous HfO₂, whose outermost O atoms are 11 Å apart, across van der Waals gaps. One S atom has a weak bond of 2.9 Å to an exposed Hf. The oxide's faces have 2.9 hydroxyl groups per nm². The oxide was melted and quenched alone, between flat walls, on the learned potential NEP89, and then annealed on the learned potential PET-MAD, while a restraint kept the film from polarising along the normal. This one was chosen from 8 that r²SCAN+rVV10 relaxed, by their energies, gaps, built-in fields and odd coordinations. r²SCAN+rVV10 aged it by keeping whichever of 252 local disturbances lowered it without ordering the glass further, and relaxed its atoms and its period. It is one model of many possible local structures.", "method": "Plane-wave PAW DFT in our DFT code, with waves that fade out about a cutoff of 510 eV and end at 561, the one k-point (¼, ¼, ¼) and 0.01 eV of Gaussian smearing. The meta-GGA r²SCAN and the screened hybrid HSE06 each relaxed all the atoms, at a fixed lattice. In this stack r²SCAN has rVV10 and HSE06 has D3(BJ), and the others have no dispersion. In the model that corrects for periodic images, the sheet has its bulk crystal's permittivities over one layer's spacing, and a further 0.6 Å of vacuum, with smoothed edges, parts it from the insulator on each side. That width was fitted to the far atoms' potentials in 58 charged states of such stacks with glasses, and in five with h-BN. The learned potential PET-MAD, which knows no charge, relaxed 76 starts near this site and proposed 32 forms. Rough neutral single points, and then the relaxed states' orbitals, suggested which charges could be stable with the Fermi level between about -0.2 and 2.4 eV on HSE06's scale below. No charge past ±4 was tried, nor past ±2 in a cell that differs from the clean one only by an O atom or an added H. r²SCAN relaxed the likeliest forms, and some that were built by rule, with the charge +2, +1, 0, −1 or −2. In each charge that it held, it also relaxed any new form among the lowest two that another learned potential found from those forms and 32 or more distortions. That search had two rounds, whose starts and forms are counted together, repeats included. The second had more and other distortions, and handed up to twice as many forms to r²SCAN. HSE06 relaxed the lowest of them and further starts, with the charge +1, 0, −1 or −2. Each charge's lowest state was then solved again, in every functional, with a free spin and a search for lower electronic states. A charge counts only if it stays at the defect. Its periodic images are removed by this study's own solution of Komsa and Pasquarello's model, with a Gaussian charge and a fitted dipole between layers of calculated permittivity, lined up at the far atoms. As a check, HSE06 relaxed each state again in a cell of twice the area, without that search. A layer's band edges are calculated apart, in the same functional on a k-mesh, and lined up by the potential at its inner atoms. They are the bulk material's, and lack a thin layer's confinement, though a monolayer's are those of the lone sheet. A crystal's have r²SCAN's shift from spin–orbit coupling, which nothing else has, and a glass's lie in the tails of its bands. No energy has vibrations or temperature.", "known_errors": "Against 10 measured levels of dangling bonds at Si and SiC under SiO₂, HSE06 was 0.58 eV off on average (28% of the gap). That failed our check, as it did no better between like cases than predicting no change. On Si its +1/0 levels were on average 0.31 eV too low (28%), and its 0/−1 levels 0.13 eV too high (12%). On SiC those of a C adatom over a second-layer C, which may not be the measured centre, were 2.01 eV too high (62%). Against 46 measured levels of main-group defects in bulk crystals, placed in the middle of such stacks' channels, HSE06 gave a value for 43, and was 0.13 eV off on average (7% of the gap). That missed our marks, but beat predicting no change between like cases. Against 24 measured levels of transition metals placed likewise, HSE06 was 0.18 eV off on average (13% of the gap). That passed our check. Against 9 measured levels in insulators, which are less surely assigned, HSE06 gave a value for 7, and was 0.54 eV off on average (8% of the insulator's calculated gap), mostly too low. That missed our marks, but beat predicting no change between like cases. Against 36 measured valence offsets at insulators, HSE06 was 0.73 eV off on average (36% of their size), mostly too low. That missed our marks, but beat predicting no change between like cases. HSE06's isotropic hyperfine couplings were a median of 22% from 9 measured ones. That missed our marks, but beat predicting no change between like cases. A 4×4 k-mesh moved r²SCAN's formation energies of seven defects by up to 0.03 eV (about 1%) in a stack on Si that is 12 Å wide, and a Si vacancy's by 0.18 eV (about 5%) in one of 11 Å. The search for forms had one round unless the method says two, and it can miss a lower one, above all in a glass. After one round, a harder search put some charge over 0.1 eV lower in r²SCAN in 18 of 70 random defects, by 0.55 eV on average (19% of those formation energies) and up to 1.3. After two, a third round did so in 8 of 50 others, by 0.47 eV on average (23% of those formation energies) and up to 1.0. A state with fewer than two unpaired electrons had our DFT code's light search for lower electronic states, and its standard one lowered none of 180 such states. In 139 defects, VASP's r²SCAN levels on the same structures differed by 0.02 eV on average (0.8% of the first layer's HSE06 gap).", "notes": ["In HSE06's charge 0, −1 and −2 the stack has rebonded well beyond the defect, and an atom over 5 Å away has moved by over 1 Å. Its energy and levels include that rearrangement.", "In HSE06's charge 0 and −1 the whole sheet has slid along the film, as only so small a cell allows. That is in its energy.", "A cell of twice the area moves HSE06's energy of charge −2 by +0.22 eV, so the values aren't converged to better than that.", "In HSE06's charge 0 and −1 the atoms that have moved or rebonded reach nearly or right across the cell, so that form may need its own periodic images. "], "conventions": "Edges, levels and orbitals count from each functional's own valence edge of monolayer MoS₂, where that layer comes nearest to the defect. A formation energy has the Fermi level there, and exchanges atoms with O₂ molecules. Atoms keep their numbers in the clean stack. The near atoms' places count from the defect's centre, with z across the layers. Each is at its periodic image nearest that, so a bond may cross the cell's edge. An IAO charge is an atom's charge in our DFT code's intrinsic atomic orbitals. A distortion leaves out any shift of the whole sheet against the film.", "band_edges_eV": {"HSE06": {"monolayer MoS₂": {"valence": 0.0, "conduction": 2.12}, "amorphous HfO₂": {"valence": -0.91, "conduction": 4.64}}, "HISS": {"monolayer MoS₂": {"valence": 0.0, "conduction": 2.14}, "amorphous HfO₂": {"valence": -1.33, "conduction": 5.02}}, "TASK": {"monolayer MoS₂": {"valence": 0.0, "conduction": 1.76}, "amorphous HfO₂": {"valence": -0.42, "conduction": 4.9}}, "r²SCAN": {"monolayer MoS₂": {"valence": 0.0, "conduction": 1.73}, "amorphous HfO₂": {"valence": -0.51, "conduction": 3.91}}}, "lowest held charges as the Fermi level rises through the gap of monolayer MoS₂": {"HSE06": ["0", "−2"], "HISS": ["0", "−2"], "TASK": ["0"], "r²SCAN": ["0", "−1", "−2"]}, "charge_transition_levels": [{"charges": "0/−1", "eV": {"HSE06": 2.03, "HISS": 2.1, "TASK": 1.97, "r²SCAN": 1.65}, "against monolayer MoS₂": {"in the gap": ["HSE06", "HISS", "r²SCAN"], "over the conduction edge": ["TASK"]}, "in_HSE06": {"both_charges_can_be_the_lowest": false, "mass_weighted_distortion_angstrom_root_u": 2.3, "from the edges of monolayer MoS₂, eV": {"over_valence": 2.03, "under_conduction": 0.09}, "from the edges of amorphous HfO₂, eV": {"over_valence": 2.94, "under_conduction": 2.61}, "at the fixed atoms of charge −1": {"vertical_level_eV": 1.65, "relaxation_energy_eV": 0.38}}}, {"charges": "0/−2", "eV": {"HSE06": 1.99, "HISS": 2.05, "TASK": 2.03, "r²SCAN": 1.65}, "against monolayer MoS₂": {"in the gap": ["HSE06", "HISS", "r²SCAN"], "over the conduction edge": ["TASK"]}, "in_HSE06": {"both_charges_can_be_the_lowest": true, "mass_weighted_distortion_angstrom_root_u": 6.3, "from the edges of monolayer MoS₂, eV": {"over_valence": 1.99, "under_conduction": 0.13}, "from the edges of amorphous HfO₂, eV": {"over_valence": 2.9, "under_conduction": 2.65}}}, {"charges": "−1/−2", "eV": {"HSE06": 1.94, "HISS": 2.0, "TASK": 2.1, "r²SCAN": 1.65}, "against monolayer MoS₂": {"in the gap": ["HSE06", "HISS", "r²SCAN"], "over the conduction edge": ["TASK"]}, "in_HSE06": {"both_charges_can_be_the_lowest": false, "mass_weighted_distortion_angstrom_root_u": 4.7, "from the edges of monolayer MoS₂, eV": {"over_valence": 1.94, "under_conduction": 0.18}, "from the edges of amorphous HfO₂, eV": {"over_valence": 2.86, "under_conduction": 2.7}, "at the fixed atoms of charge −1": {"vertical_level_eV": 2.34, "relaxation_energy_eV": 0.4}, "at the fixed atoms of charge −2": {"vertical_level_eV": 1.6, "relaxation_energy_eV": 0.34}}}], "U = E(q+1) + E(q−1) − 2E(q), in eV, by q": {"−1": {"HSE06": -0.09, "HISS": -0.1, "TASK": 0.13, "r²SCAN": 0.01}}, "charge_states": [{"charge": "0", "formation_energy_eV": {"HSE06": -0.95, "HISS": -0.67, "r²SCAN": -1.05}, "in_HSE06": {"net_spin_moment_mu_B": 0, "atoms": [{"atom": "O199", "bonds_angstrom": {"S16": 1.505, "Hf76": 2.382}, "bond_angles_degrees": [164.5], "iao_charge": -0.83}, {"atom": "Hf61", "bonds_angstrom": {"O177": 2.032, "O165": 2.057, "O123": 2.077, "O163": 2.089, "O182": 2.109, "O147": 2.184}, "iao_charge": 1.53, "iao_charge_in_the_clean_stack": 1.5}, {"atom": "O175", "bonds_angstrom": {"Hf67": 1.939, "Hf91": 1.997}, "bond_angles_degrees": [142.4], "iao_charge": -0.75, "iao_charge_in_the_clean_stack": -0.8}, {"atom": "Hf76", "bonds_angstrom": {"O117": 1.962, "O140": 2.014, "O147": 2.102, "O135": 2.156, "O181": 2.171, "O199": 2.382}, "iao_charge": 1.62, "iao_charge_in_the_clean_stack": 1.6}, {"atom": "O136", "bonds_angstrom": {"Hf81": 1.97, "Hf82": 1.972}, "bond_angles_degrees": [103.0], "iao_charge": -0.77, "iao_charge_in_the_clean_stack": -0.84}, {"atom": "Hf80", "bonds_angstrom": {"O187": 1.952, "O164": 2.063, "O182": 2.102, "O112": 2.153, "O188": 2.174, "O163": 2.192}, "iao_charge": 1.56, "iao_charge_in_the_clean_stack": 1.58}, {"atom": "O142", "bonds_angstrom": {"Hf81": 2.054, "Hf82": 2.077, "Hf49": 2.164}, "bond_angles_degrees": [96.5, 96.6, 105.8], "iao_charge": -0.77, "iao_charge_in_the_clean_stack": -0.79}, {"atom": "Hf82", "bonds_angstrom": {"O136": 1.972, "O146": 2.069, "O142": 2.077, "O103": 2.106, "O131": 2.111, "O125": 2.175}, "iao_charge": 1.47, "iao_charge_in_the_clean_stack": 1.57}], "new_bonds_angstrom": {"S16–O199": 1.5, "Hf49–O142": 2.16, "Hf52–O143": 2.35, "Hf58–O159": 2.53, "Hf76–O199": 2.38}, "broken_bonds_angstrom": {"Hf61–O175": 3.31, "Hf76–O136": 3.51, "Hf80–O142": 3.24, "Hf82–O189": 3.42}, "largest_move_of_a_host_atom_angstrom": {"within 5 Å": 1.39, "beyond": 1.23}, "included_correction_for_periodic_images_eV": 0.0, "near_atoms_angstrom": {"O199": [0.0, 0.0, 0.0], "S16": [-0.25, 0.13, 1.48], "Hf76": [0.59, -0.79, -2.17], "O136": [-2.56, 0.38, -1.16], "S14": [1.28, -2.58, 1.51], "S28": [2.86, 0.17, 1.53], "O147": [-1.29, -1.61, -2.61], "O181": [2.73, -0.63, -1.81], "O135": [1.24, 1.14, -2.89], "Mo26": [1.28, -0.76, 3.05], "O140": [1.29, -2.62, -1.72], "S3": [1.27, 2.94, 1.45], "S44": [-1.95, -2.58, 1.44], "Mo1": [-0.35, 2.04, 2.95], "Mo48": [-1.95, -0.75, 2.96], "O146": [-1.1, 2.65, -2.29], "S31": [-1.97, 2.94, 1.44], "Hf81": [-3.32, -1.05, -2.28], "Hf82": [-3.06, 2.02, -2.13], "O117": [0.92, -1.06, -4.08], "O165": [-1.21, -4.34, -2.21], "O164": [-0.87, 1.02, -5.0], "O142": [-3.9, 0.58, -3.38], "Hf61": [-1.6, -3.31, -3.94], "O125": [-3.34, 4.07, -1.47], "O163": [-3.08, -1.89, -4.35], "O123": [0.37, -3.92, -4.2], "O103": [-3.02, 3.23, -3.86], "O131": [-5.15, 2.18, -1.84], "Hf80": [-1.97, -0.57, -5.71], "O182": [-0.95, -2.41, -5.73], "Hf49": [-6.0, 0.5, -2.86], "O188": [-3.14, 1.23, -6.01], "O177": [-2.74, -4.98, -4.18], "Hf91": [0.94, 4.97, -5.56], "O187": [-1.43, -0.42, -7.58], "O112": [-3.78, -1.2, -6.7], "O175": [-0.55, -5.11, -6.52], "Hf67": [-0.93, -3.98, -8.05]}}, "higher_forms_without_the_electronic_search": {"r²SCAN": [{"eV_higher": 0.27, "net_spin_moment_mu_B": 0, "new_bonds_angstrom": {"S4–Hf70": 3.04, "S31–O199": 1.49, "Hf82–O199": 2.27}, "broken_bonds_angstrom": {"S30–Hf70": 3.98}}, {"eV_higher": 0.4, "net_spin_moment_mu_B": 0, "new_bonds_angstrom": {"S16–O199": 1.5, "Hf76–O199": 2.48}}, {"eV_higher": 0.48, "net_spin_moment_mu_B": 0, "new_bonds_angstrom": {"S3–O199": 1.48, "Hf49–O142": 2.18, "Hf58–O159": 2.54}, "broken_bonds_angstrom": {"Hf61–O175": 3.21, "Hf76–O136": 3.46, "Hf80–O142": 3.21, "Hf82–O189": 3.4}}, {"eV_higher": 0.53, "net_spin_moment_mu_B": 0, "new_bonds_angstrom": {"S3–O199": 1.48}}, {"eV_higher": 0.77, "net_spin_moment_mu_B": 0, "new_bonds_angstrom": {"S31–O199": 1.48, "Hf68–O199": 2.56}}, {"eV_higher": 0.97, "net_spin_moment_mu_B": 0, "new_bonds_angstrom": {"Hf76–O199": 2.24, "Hf80–O147": 2.31, "Hf81–O199": 2.18, "O136–O199": 1.5}, "broken_bonds_angstrom": {"Hf49–O189": 2.99}}, {"eV_higher": 1.08, "net_spin_moment_mu_B": 0, "new_bonds_angstrom": {"Hf49–O142": 2.3, "Hf76–O199": 2.03, "Hf80–O147": 2.35, "O136–O199": 1.44}, "broken_bonds_angstrom": {"Hf76–O136": 3.15, "Hf80–O142": 2.9, "Hf82–O189": 3.23}}, {"eV_higher": 1.58, "net_spin_moment_mu_B": 0, "new_bonds_angstrom": {"Hf68–O199": 2.23, "Hf80–O147": 2.41, "Hf82–O199": 2.11, "O146–O199": 1.49}, "broken_bonds_angstrom": {"Hf82–O125": 3.47}}, {"eV_higher": 1.67, "net_spin_moment_mu_B": 0, "new_bonds_angstrom": {"S16–O199": 1.56, "Mo26–O199": 2.17}, "broken_bonds_angstrom": {"S16–Mo26": 3.03}}, {"eV_higher": 1.75, "net_spin_moment_mu_B": 0, "new_bonds_angstrom": {"Hf80–O147": 2.25, "Hf82–O199": 2.1, "O146–O199": 1.48}, "broken_bonds_angstrom": {"Hf49–O189": 3.35, "Hf82–O136": 3.61}}, {"eV_higher": 1.86, "net_spin_moment_mu_B": 0, "new_bonds_angstrom": {"Hf49–O142": 2.57, "Hf66–O199": 2.15, "Hf80–O147": 2.41, "O146–O199": 1.48}}]}}, {"charge": "−1", "formation_energy_eV": {"HSE06": 1.08, "HISS": 1.42, "r²SCAN": 0.6}, "in_HSE06": {"net_spin_moment_mu_B": 1, "atoms": [{"atom": "O199", "bonds_angstrom": {"S16": 1.557, "Hf76": 2.187}, "bond_angles_degrees": [166.9], "iao_charge": -0.82}, {"atom": "Hf61", "bonds_angstrom": {"O177": 2.036, "O165": 2.054, "O123": 2.076, "O163": 2.09, "O182": 2.112, "O147": 2.172}, "iao_charge": 1.52, "iao_charge_in_the_clean_stack": 1.5}, {"atom": "O175", "bonds_angstrom": {"Hf67": 1.937, "Hf91": 1.997}, "bond_angles_degrees": [142.9], "iao_charge": -0.75, "iao_charge_in_the_clean_stack": -0.8}, {"atom": "Hf76", "bonds_angstrom": {"O117": 2.005, "O140": 2.018, "O147": 2.117, "O181": 2.168, "O135": 2.169, "O199": 2.187}, "iao_charge": 1.61, "iao_charge_in_the_clean_stack": 1.6}, {"atom": "O136", "bonds_angstrom": {"Hf81": 1.966, "Hf82": 1.97}, "bond_angles_degrees": [103.2], "iao_charge": -0.77, "iao_charge_in_the_clean_stack": -0.84}, {"atom": "Hf80", "bonds_angstrom": {"O187": 1.953, "O164": 2.062, "O182": 2.103, "O112": 2.155, "O188": 2.174, "O163": 2.189}, "iao_charge": 1.55, "iao_charge_in_the_clean_stack": 1.58}, {"atom": "O142", "bonds_angstrom": {"Hf81": 2.055, "Hf82": 2.078, "Hf49": 2.166}, "bond_angles_degrees": [96.4, 96.6, 105.5], "iao_charge": -0.77, "iao_charge_in_the_clean_stack": -0.79}, {"atom": "Hf82", "bonds_angstrom": {"O136": 1.97, "O146": 2.067, "O142": 2.078, "O131": 2.109, "O103": 2.116, "O125": 2.177}, "iao_charge": 1.47, "iao_charge_in_the_clean_stack": 1.57}], "new_bonds_angstrom": {"S16–O199": 1.56, "Hf49–O142": 2.17, "Hf52–O143": 2.32, "Hf58–O159": 2.52, "Hf76–O199": 2.19}, "broken_bonds_angstrom": {"Hf61–O175": 3.32, "Hf76–O136": 3.51, "Hf80–O142": 3.24, "Hf82–O189": 3.42}, "largest_move_of_a_host_atom_angstrom": {"within 5 Å": 1.4, "beyond": 1.24}, "hirshfeld_spins": {"Mo48": 0.22, "Mo1": 0.14, "S16": 0.12, "Mo42": 0.09}, "hyperfine_couplings_MHz": [{"atom": "S16", "isotope": "S-33", "isotropic": 285.4, "principal_values": [277.2, 281.4, 297.7]}, {"atom": "O199", "isotope": "O-17", "isotropic": -66.3, "principal_values": [-95.2, -53.1, -50.6]}, {"atom": "Mo48", "isotope": "Mo-95", "isotropic": -3.9, "principal_values": [-15.3, -5.2, 8.7]}, {"atom": "Mo1", "isotope": "Mo-95", "isotropic": -6.0, "principal_values": [-13.1, -7.0, 2.2]}], "localised_orbitals": [{"eV": 1.73, "spin": "up", "filling": 1.0, "share_on_the_near_atoms": 0.54, "largest_shares": {"Mo48": 0.15, "S16": 0.12, "Mo1": 0.1, "Mo42": 0.07}}], "included_correction_for_periodic_images_eV": 0.02, "near_atoms_angstrom": {"O199": [0.13, -0.05, -0.14], "S16": [-0.34, 0.16, 1.33], "Hf76": [0.63, -0.81, -2.13], "O136": [-2.53, 0.35, -1.15], "S28": [2.76, 0.23, 1.52], "S14": [1.15, -2.54, 1.5], "Mo26": [1.13, -0.69, 3.01], "O147": [-1.26, -1.64, -2.62], "O135": [1.28, 1.11, -2.91], "O181": [2.77, -0.67, -1.83], "O140": [1.33, -2.66, -1.72], "S3": [1.16, 2.98, 1.45], "S44": [-2.07, -2.53, 1.45], "Mo1": [-0.45, 2.01, 2.94], "Mo48": [-2.0, -0.66, 2.95], "O146": [-1.07, 2.62, -2.3], "S31": [-2.08, 2.98, 1.45], "Hf81": [-3.29, -1.08, -2.27], "Hf82": [-3.03, 1.99, -2.12], "O117": [0.94, -1.08, -4.09], "O165": [-1.18, -4.37, -2.21], "O142": [-3.86, 0.56, -3.38], "O164": [-0.84, 1.0, -5.01], "Hf61": [-1.57, -3.33, -3.94], "O125": [-3.31, 4.05, -1.49], "O163": [-3.04, -1.91, -4.36], "O123": [0.4, -3.94, -4.2], "O103": [-2.99, 3.2, -3.86], "O131": [-5.11, 2.16, -1.84], "Hf80": [-1.93, -0.6, -5.71], "O182": [-0.92, -2.44, -5.74], "Hf49": [-5.96, 0.48, -2.85], "O188": [-3.11, 1.2, -6.01], "O177": [-2.71, -5.0, -4.19], "Hf91": [0.98, 4.94, -5.56], "O187": [-1.4, -0.45, -7.59], "O112": [-3.74, -1.23, -6.71], "O175": [-0.52, -5.14, -6.52], "Hf67": [-0.91, -4.0, -8.04]}}, "higher_forms_without_the_electronic_search": {"r²SCAN": [{"eV_higher": 0.51, "net_spin_moment_mu_B": 1, "new_bonds_angstrom": {"S31–O199": 1.57, "Hf82–O199": 2.15}}, {"eV_higher": 0.83, "net_spin_moment_mu_B": 1, "new_bonds_angstrom": {"S3–O199": 1.49}}, {"eV_higher": 1.13, "net_spin_moment_mu_B": 1, "new_bonds_angstrom": {"Hf76–O199": 2.03}}]}}, {"charge": "−2", "formation_energy_eV": {"HSE06": 3.02, "HISS": 3.42, "r²SCAN": 2.25}, "in_HSE06": {"net_spin_moment_mu_B": 0, "atoms": [{"atom": "O199", "bonds_angstrom": {"S16": 1.637, "Hf76": 2.028}, "bond_angles_degrees": [163.7], "iao_charge": -0.8}, {"atom": "Hf61", "bonds_angstrom": {"O177": 2.038, "O165": 2.054, "O123": 2.075, "O163": 2.096, "O182": 2.121, "O147": 2.142}, "iao_charge": 1.52, "iao_charge_in_the_clean_stack": 1.5}, {"atom": "O175", "bonds_angstrom": {"Hf67": 1.938, "Hf91": 1.997}, "bond_angles_degrees": [142.5], "iao_charge": -0.75, "iao_charge_in_the_clean_stack": -0.8}, {"atom": "Hf76", "bonds_angstrom": {"O140": 2.025, "O199": 2.028, "O117": 2.058, "O147": 2.134, "O181": 2.178, "O135": 2.194}, "iao_charge": 1.59, "iao_charge_in_the_clean_stack": 1.6}, {"atom": "O136", "bonds_angstrom": {"Hf81": 1.953, "Hf82": 1.964}, "bond_angles_degrees": [104.0], "iao_charge": -0.75, "iao_charge_in_the_clean_stack": -0.84}, {"atom": "Hf80", "bonds_angstrom": {"O187": 1.953, "O164": 2.059, "O182": 2.11, "O112": 2.155, "O188": 2.176, "O163": 2.192}, "iao_charge": 1.55, "iao_charge_in_the_clean_stack": 1.58}, {"atom": "O142", "bonds_angstrom": {"Hf81": 2.063, "Hf82": 2.078, "Hf49": 2.163}, "bond_angles_degrees": [96.4, 96.4, 105.2], "iao_charge": -0.78, "iao_charge_in_the_clean_stack": -0.79}, {"atom": "Hf82", "bonds_angstrom": {"O136": 1.964, "O146": 2.071, "O142": 2.078, "O131": 2.107, "O103": 2.111, "O125": 2.181}, "iao_charge": 1.47, "iao_charge_in_the_clean_stack": 1.57}], "new_bonds_angstrom": {"S16–O199": 1.64, "Hf49–O142": 2.16, "Hf52–O143": 2.36, "Hf58–O159": 2.55, "Hf76–O199": 2.03}, "broken_bonds_angstrom": {"Hf61–O175": 3.29, "Hf76–O136": 3.46, "Hf80–O142": 3.24, "Hf82–O189": 3.39}, "largest_move_of_a_host_atom_angstrom": {"within 5 Å": 1.35, "beyond": 1.23}, "localised_orbitals": [{"eV": 1.64, "spin": "both", "filling": 1.0, "share_on_the_near_atoms": 0.33, "largest_shares": {"Mo1": 0.31, "S16": 0.12, "O199": 0.07, "Mo48": 0.06}}], "included_correction_for_periodic_images_eV": 0.05, "near_atoms_angstrom": {"O199": [0.05, -0.43, -0.23], "S16": [-0.31, 0.43, 1.12], "Hf76": [0.6, -0.96, -2.11], "O136": [-2.53, 0.21, -1.2], "S14": [1.21, -2.22, 1.53], "Mo26": [1.12, -0.32, 2.96], "S28": [2.77, 0.62, 1.51], "O135": [1.26, 0.97, -2.91], "S44": [-2.02, -2.2, 1.44], "O181": [2.76, -0.82, -1.84], "O147": [-1.28, -1.79, -2.67], "Mo48": [-1.94, -0.3, 2.89], "O140": [1.33, -2.82, -1.73], "O146": [-1.08, 2.49, -2.31], "S3": [1.12, 3.33, 1.55], "Mo1": [-0.46, 2.42, 3.13], "Hf82": [-3.05, 1.85, -2.14], "S31": [-2.0, 3.32, 1.53], "Hf81": [-3.3, -1.22, -2.29], "O117": [0.92, -1.21, -4.13], "O164": [-0.86, 0.87, -5.01], "O165": [-1.19, -4.5, -2.24], "O142": [-3.88, 0.42, -3.39], "O125": [-3.33, 3.92, -1.49], "Hf61": [-1.57, -3.47, -3.97], "O163": [-3.06, -2.06, -4.39], "O103": [-3.0, 3.06, -3.87], "O131": [-5.12, 2.02, -1.84], "O123": [0.4, -4.08, -4.22], "Hf80": [-1.95, -0.73, -5.72], "O182": [-0.94, -2.58, -5.79], "Hf49": [-5.97, 0.34, -2.85], "O188": [-3.12, 1.08, -6.02], "O177": [-2.73, -5.13, -4.19], "Hf91": [0.96, 4.82, -5.56], "O187": [-1.41, -0.54, -7.59], "O112": [-3.75, -1.34, -6.72], "O175": [-0.53, -5.26, -6.53], "Hf67": [-0.9, -4.09, -8.03]}}, "change of HSE06's formation energy in a cell of twice the area, eV": 0.22, "higher_forms_without_the_electronic_search": {"HSE06": [{"eV_higher": 0.14, "net_spin_moment_mu_B": 0, "new_bonds_angstrom": {"Hf49–O142": 2.17, "Hf76–O199": 1.83}, "broken_bonds_angstrom": {"Hf61–O175": 3.33, "Hf76–O136": 3.61, "Hf80–O142": 3.25, "Hf82–O189": 3.44}}], "r²SCAN": [{"eV_higher": 0.04, "net_spin_moment_mu_B": 0, "new_bonds_angstrom": {"Hf49–O142": 2.18, "Hf58–O159": 2.54, "Hf76–O199": 1.85}, "broken_bonds_angstrom": {"Hf61–O175": 3.32, "Hf76–O136": 3.6, "Hf80–O142": 3.22, "Hf82–O189": 3.44}}, {"eV_higher": 0.43, "net_spin_moment_mu_B": 0, "new_bonds_angstrom": {"S31–O199": 1.63, "Hf82–O199": 2.06}}, {"eV_higher": 0.59, "net_spin_moment_mu_B": 0, "new_bonds_angstrom": {"S16–O199": 1.62, "Hf76–O199": 2.08}}, {"eV_higher": 1.1, "net_spin_moment_mu_B": 0, "new_bonds_angstrom": {"S3–O199": 1.62, "Hf66–O199": 2.21}}]}}], "to_add_to_HSE06's_formation_energies_eV": {"with O from amorphous HfO₂ that is in equilibrium with the element Hf": 5.25}, "charges_tried_and_not_held": {"HSE06": {"+1": "a hole lay in the stack's own filled states, wholly or in part"}}, "agreement_of_the_functionals": {"formation_energies_of_one_sign": "3 of 3"}, "run_times": ["r²SCAN relaxation in our DFT code, 42 runs (198 to 199 atoms): 98 to 1,134 s each on 16 vCPUs (AMD EPYC, AMD EPYC 9755, Intel Xeon, Intel Xeon 6975P-C, Intel Xeon Platinum 8488C).", "search of the defect's forms with the learned potential PET-MAD, 2 runs (199 atoms): 226 to 254 s each on 16 vCPUs (AMD EPYC).", "r²SCAN single point with a search for lower states in our DFT code, 4 runs (198 to 199 atoms): 454 to 921 s each on 16 vCPUs (AMD EPYC, Intel Xeon, Intel Xeon 6975P-C).", "r²SCAN rough single points on the proposed forms in our DFT code, 7 runs (199 atoms): 112 to 183 s each on 16 vCPUs (AMD EPYC, AMD EPYC 9755, Intel Xeon).", "relaxations with a learned potential, and not DFT, 6 runs (199 atoms): 7 to 13 s each on one shared H100.", "HSE06 relaxation in our DFT code, 5 runs (198 to 199 atoms): 648 to 3,008 s each on 16 vCPUs (AMD EPYC, Intel Xeon).", "HSE06 single point with a search for lower states in our DFT code (198 atoms): 58 s on one H200.", "HSE06 relaxation in our DFT code, 4 runs (199 to 397 atoms): 38 to 320 s each on one H100.", "HSE06 single point with a search for lower states in our DFT code, 6 runs (199 atoms): 57 to 137 s each on one H100.", "HISS single point with a search for lower states in our DFT code, 4 runs (198 to 199 atoms): 82 to 145 s each on one H100.", "TASK single point with a search for lower states in our DFT code, 3 runs (199 atoms): 20 to 33 s each on one H100.", "TASK single point with a search for lower states in our DFT code (198 atoms): 451 s on 16 vCPUs (AMD EPYC).", "r²SCAN relaxation in our DFT code (198 atoms): 14 s on one H100.", "HSE06 relaxation in our DFT code (396 atoms): 50 s on one H200."]}